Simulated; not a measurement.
{"formula": "Ti2Ru5SiB2", "space_group": "P4/mbm", "property": "Bader charges", "method": {"name": "r²SCAN, with Bader's analysis of the density", "program": "our DFT code", "known_error": "In our tests on over 100 crystals, our DFT code's and VASP's mean charges of an element differed by 0.01 e in the median, and by about 0.3 e at most, in perchlorates, where our DFT code's match a calculation with all the electrons."}, "notes": ["Sites are numbered by element in the order of the structure's list, and are given only where an element's atoms differ by 0.05 e or more.", "A Bader charge is not an oxidation state: in a salt it's usually smaller, and in an alloy it also counts how the atoms share the space.", "Our own script averages the atoms' charges, and gives any maximum of the density on a bond between two like atoms of a non-metal or metalloid to those atoms.", "Electrons between the atoms, as in an electride, count as an atom's unless the density has a maximum there."], "structure": {"cell": {"a": 9.093, "c": 2.949}, "sites": [["Ti", "4g", 0.1747, 0.6747, 0], ["Ru", "2c", 0, 0.5, 0.5], ["Ru", "8j", 0.0715, 0.2093, 0.5], ["Si", "2a", 0, 0, 0], ["B", "4g", 0.3745, 0.8745, 0]], "relaxed_in": "r²SCAN", "starting_structure": "a calculated one from the Alexandria database"}, "values": {"mean_charges_e": {"Ti": 1.54, "Ru": -0.6, "Si": 0.52, "B": -0.29}, "charges_of_unlike_sites_e": {"Ru1": -0.54, "Ru2": -0.62}, "mean_basin_volumes_Å3": {"Ti": 9.3, "Ru": 15.7, "Si": 10.6, "B": 7.2}}, "ground_state": {"method": "r²SCAN", "program": "our DFT code", "energy_above_hull_meV_per_atom": 0, "magnetic_order": "none"}, "run_times": {"this_property": ["Our DFT code, r²SCAN single point with Bader charges (20 atoms, 352 k-points): 28 s on 16 vCPUs (Intel Xeon)."]}}